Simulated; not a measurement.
{"formula": "Ti3Rh4In", "space_group": "R-3m", "property": "electric field gradients and quadrupole couplings", "method": {"name": "r²SCAN", "program": "dft", "known_error": "In our tests on 74 crystals, 83 quadrupole couplings of various elements lay typically 10% from the measured ones, and within 25% four times in five, though small ones can be far off."}, "notes": ["The gradients are for atoms at rest. Vzz is the tensor's principal value of largest size. A coupling is the size of eQVzz/h, for the isotope's tabulated quadrupole moment Q (Stone, IAEA, INDC(NDS)-0833, 2021). A site's number counts its element's sites in the structure's order.", "Spin–orbit coupling is left out, which can move the gradients at and beside In. In our tests it moved some heavy elements' by next to nothing, and Bi's in Bi₂Se₃ by over half."], "structure": {"cell": {"a": 4.369, "c": 22.342}, "sites": [["Ti", "3a", 0, 0, 0], ["Ti", "6c", 0, 0, 0.2481], ["Rh", "6c", 0, 0, 0.1095], ["Rh", "6c", 0, 0, 0.3685], ["In", "3b", 0, 0, 0.5]], "relaxed_in": "r²SCAN", "starting_structure": "a guess, made by putting other elements into another crystal's structure, and relaxing or resizing it with learned potentials"}, "values": {"sites": {"Ti1": {"Vzz_1e21_V_per_m2": -2.4, "asymmetry": 0.0, "isotope": "49Ti", "quadrupole_coupling_size_MHz": 14.3, "highest_NQR_line_MHz": 3.07}, "Ti2": {"Vzz_1e21_V_per_m2": 2.39, "asymmetry": 0.0, "isotope": "49Ti", "quadrupole_coupling_size_MHz": 14.3, "highest_NQR_line_MHz": 3.06}, "Rh1": {"Vzz_1e21_V_per_m2": 5.38, "asymmetry": 0.0}, "Rh2": {"Vzz_1e21_V_per_m2": -2.35, "asymmetry": 0.0}, "In": {"Vzz_1e21_V_per_m2": -4.78, "asymmetry": 0.0, "Vzz_axis": "along c (towards a neighbouring Rh)", "isotope": "115In", "quadrupole_coupling_size_MHz": 89.3, "highest_NQR_line_MHz": 14.9}}}, "ground_state": {"method": "r²SCAN", "program": "dft", "energy_above_hull_meV_per_atom": 3, "magnetic_order": "none"}, "notes_on_the_results": {"notes": ["By Löwdin's projections, In's p orbital along the axis of Vzz holds 0.95 electrons, and the two across it 0.85 each on average. These counts move charge from anions to cations, so they compare only between sites with like neighbours, and to about 0.03 electron. In our tests an imbalance of under 0.2 electron followed the gradient poorly.", "At Ti1, Ti2, Rh1 and Rh2, a coarser mesh of k-points may change the gradient by up to a quarter, or by 0.04 × 10²¹ V/m² where it is small."]}, "run_times": {"this_property": ["r²SCAN single point with electric field gradients, 2 runs (8 atoms): 12 s (1,728 k-points) and 21 s (4,000 k-points) on 16 vCPUs (AMD EPYC).", "r²SCAN single point (8 atoms, 864 k-points): 26 s on 4 vCPUs (AMD EPYC).", "Together these used 11 vCPU-minutes."]}}